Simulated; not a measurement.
{"formula": "BaAcInS4", "space_group": "P2_1/m", "property": "Bader charges", "method": {"name": "r²SCAN+rVV10, with Bader's analysis of the density", "program": "our DFT code", "known_error": "In our tests on over 100 crystals, our DFT code's and VASP's mean charges of an element differed by 0.01 e in the median, and by about 0.3 e at most, in perchlorates, where our DFT code's match a calculation with all the electrons."}, "notes": ["A Bader charge is not an oxidation state: in a salt it's usually smaller, and in an alloy it also counts how the atoms share the space.", "Our own script averages the atoms' charges, and gives any maximum of the density on a bond between two like atoms of a non-metal or metalloid to those atoms.", "The values leave out spin–orbit coupling.", "The remaining notes are on the crystal's structure and ground state.", "The gap in r²SCAN+rVV10 is typically 20 to 30% too narrow, by our tests."], "structure": {"cell": {"a": 7.029, "b": 6.854, "c": 8.624, "beta": 107.74}, "sites": [["Ba", "2e", 0.2435, 0.25, 0.4379], ["In", "2e", 0.7334, 0.25, 0.8099], ["Ac", "2e", 0.2732, 0.25, 0.9423], ["S", "2e", 0.9332, 0.25, 0.6263], ["S", "2e", 0.939, 0.25, 0.0945], ["S", "4f", 0.4886, 0.5138, 0.7609]], "relaxed_in": "r²SCAN+rVV10", "starting_structure": "a calculated one from the Alexandria database"}, "values": {"mean_charges_e": {"Ba": 1.53, "In": 1.23, "Ac": 2.09, "S": -1.21}, "mean_basin_volumes_Å3": {"Ba": 27.4, "In": 17.2, "Ac": 24.7, "S": 32.1}}, "ground_state": {"method": "r²SCAN+rVV10", "program": "our DFT code", "energy_above_hull_meV_per_atom": 64, "magnetic_order": "none"}, "run_times": {"this_property": ["Our DFT code, r²SCAN+rVV10 single point with Bader charges (14 atoms, 96 k-points): 18 s on 16 vCPUs (Intel Xeon)."]}}